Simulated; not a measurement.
{"step": "SiCl3CH2CHCH2* → CH2CHCH2* + SiCl3*", "face": "CoSi₂(111)", "about": "Part of a network of reactions for the thermal atomic layer deposition of CoSi2 on itself. The slab was cut from the crystal at rev-vdW-DF2's lattice (a = 5.349 Å), and is 10.7 Å thick, with its lowest 50% of atoms held and Si outermost. In rev-vdW-DF2 it had the lowest surface energy of 18 endings of 9 low-index faces that aren't polar, each in its smallest cell, at chemical potentials midway between those of the film's equilibria with its two neighbouring solids. In rev-vdW-DF2's tests of this slab with Cl, CO and an adatom, a finer k-mesh than the energies' moved an energy of adsorption by up to 0.02 eV (1.6%), a wider cell (where the site was the same) by 0.01 eV (1.2%), and more held layers by 0.09 eV (7.5%), where the percentages are of those energies' mean size.", "method": "Plane-wave PAW DFT in our DFT code. rev-vdW-DF2 made the structures and vibrations, from starts that learned potentials proposed, and r²SCAN+rVV10, optB88-vdW and RPBE are single points on those structures. optB88-vdW is close kin to rev-vdW-DF2, so their agreement shows little, and RPBE has no dispersion, so it binds large fragments too weakly. A star marks what is adsorbed. Each fragment is alone in its cell on a clean face, where a film that grows is crowded and rough. Energies are electronic, with no zero-point energy unless they say so. The slab is Co36Si72, with its lowest 54 atoms held, in a cell of 1.12 nm² by 30 Å, with a dipole correction. Its k-mesh is 2×2 shifted for structures and 3×3 shifted for energies, which are extrapolated from a Gaussian smearing of 0.2 eV. Each energy had a search for lower electronic states. rev-vdW-DF2's also tested for a magnet, and the other methods have spin only where it found one. Wavenumbers are with the slab held still, so by the reduced mass the stretch of a bond to one of its atoms is too low, by up to about half where that atom is much the lighter. Reactants and products are each at their lowest found, and apart, from runs that aren't among those timed here. For a metal complex that any cycle doses, a whole silane, H2, O2, O3 and N2O, that is only among the forms in which it lands from the gas. Free molecules and solids were relaxed in rev-vdW-DF2 too, in cells and meshes of their own, and each method has one cutoff for them and the slab. Atoms count as bonded within 1.22 times the sum of their covalent radii plus 0.1 Å, and hollows of different stacking aren't told apart.", "search": "The learned potential PET-MAD began 18 scans and 40 guesses with the bonds half made, and refined the lowest, which it also tried at 24 other places. Another learned potential climbed from 32 copies of the lowest tops. DFT tried 3 of the lowest paths, and a lower one may exist. Moves between sites and conformers are taken to be faster than the step. One calculator jumped between all these structures, which is the likely cause of any warning on its trajectory's energy.", "known_errors": ["Against 15 barriers of small molecules on Ru, Rh, Ir and NiAl, derived from measurements (three are those of functionals that match molecular beams, one of them RPBE), the mean absolute error was 0.41 eV (46% of the mean size) in rev-vdW-DF2, 0.50 (55%) in r²SCAN+rVV10, 0.35 (39%) in optB88-vdW and 0.16 (18%) in RPBE. On average rev-vdW-DF2 put the 7 from the gas 0.56 eV (77%) too low, the 5 splittings on the surface 0.29 eV (31%) too low and the 3 recombinations 0.28 eV (22%) too high. In rev-vdW-DF2, 29 differences between them of over 0.2 eV (0.87 on average) were 58% off, and 86% had the right sign. So rev-vdW-DF2 missed our pass mark (0.2 eV and 25%, with differences under 50% off and 85% right in sign). RPBE met it. Trends between faces are barely tested. No measured case had a halogen, a precursor or a large ligand, or was on Mo or a silicide.", "A random 162 steps were searched again on PET-MAD alone, about three times as hard and from another seed. In rev-vdW-DF2 its top was over 0.1 eV lower (about 14% of a typical barrier) in 24, and that much higher in 11. Only 10 of the lower ones were converged saddles that lead to the products, and those were at most 0.5 eV lower.", "As a test of the program alone, VASP made r²SCAN+rVV10 single points on the same structures for 1099 steps of smaller fragments without spin. Its barriers differed from our DFT code's by a mean 0.004 eV (0.6% of their mean size), and by at most 0.03."], "outcome": "The top is a saddle that was converged on DFT's forces, with a negative curvature along its mode. DFT relaxations from its two sides gave the structures before and after it. Those could stop at 0.05 eV/Å, so either may be a shelf and no true minimum.", "top_above_the_reactants_eV": {"rev-vdW-DF2": 1.43, "r²SCAN+rVV10": 1.62, "optB88-vdW": 1.44, "RPBE": 1.53, "range": "0.19 eV, 13% of their mean size (0.19 eV without RPBE)"}, "top_above_the_free_molecule_eV": {"rev-vdW-DF2": 0.77, "r²SCAN+rVV10": 0.75, "optB88-vdW": 0.73, "RPBE": 2.17, "range": "1.44 eV, 130% of their mean size (0.04 eV without RPBE)", "signs": "agree"}, "reaction_energy_eV": {"rev-vdW-DF2": -0.81, "r²SCAN+rVV10": -0.98, "optB88-vdW": -0.61, "RPBE": -0.57, "range": "0.41 eV, 55% of their mean size (0.37 eV without RPBE)", "signs": "agree"}, "rates": {"about": "By transition-state theory, at kT/h over the highest in free energy of the top and the two sides, with no tunnelling, diffusion or count of equivalent paths. Where two fragments meet, a constant is per site, and is to be multiplied by both coverages. The adsorbate's atoms vibrate harmonically on a rigid slab, with imaginary modes and those under 50 cm⁻¹ raised to that, which understates the entropy of what is loosely bound.", "°C": [200, 300, 400], "forward": {"rev-vdW-DF2_zero_point_change_to_the_top_eV": -0.07, "rev-vdW-DF2_prefactor_over_the_top_at_300_°C_per_s": "1.9e+13", "log10_rate_constant_per_s": {"rev-vdW-DF2": [-1.4, 1.3, 3.1], "r²SCAN+rVV10": [-3.4, -0.4, 1.7], "optB88-vdW": [-1.5, 1.2, 3.1], "RPBE": [-2.5, 0.4, 2.4], "range": [2.0, 1.7, 1.4], "range_without_RPBE": [2.0, 1.7, 1.4]}}, "backward": {"rev-vdW-DF2_zero_point_change_to_the_top_eV": -0.04, "rev-vdW-DF2_prefactor_over_the_top_at_300_°C_per_s": "1.3e+13", "log10_rate_constant_per_s": {"rev-vdW-DF2": [-10.4, -6.3, -3.3], "r²SCAN+rVV10": [-14.2, -9.4, -6.0], "optB88-vdW": [-8.4, -4.6, -1.9], "RPBE": [-9.0, -5.1, -2.3], "range": [5.8, 4.8, 4.1], "range_without_RPBE": [5.8, 4.8, 4.1]}}, "from_the_gas": {"about": "Of an ideal gas that is trapped at every collision, and then either leaves or takes this step, on 15 sites a nm².", "collisions_per_site_and_s_at_10_Pa": [6100.0, 5500.0, 5100.0], "log10_chance_per_collision": {"rev-vdW-DF2": [-14.1, -12.5, -11.4], "r²SCAN+rVV10": [-13.8, -12.3, -11.2], "optB88-vdW": [-13.6, -12.1, -11.1], "RPBE": [-28.9, -24.8, -21.8], "range": [15.3, 12.7, 10.7], "range_without_RPBE": [0.5, 0.4, 0.3]}}}, "in_rev-vdW-DF2": {"apart": {"SiCl3CH2CHCH2*": "C to 1 Si (×2)", "CH2CHCH2*": "C to 1 Co and 1 Si; C to 1 Co; C to 1 Si", "SiCl3*": "Si to 1 Co"}, "along_the_path": {"before": {"eV_against_the_top_on_the_structures_mesh": -1.27, "parting_C6–Si9_Å": 1.87, "bonded": "no bond to the slab"}, "top": {"eV_against_the_top_on_the_structures_mesh": 0.0, "parting_C6–Si9_Å": 2.15, "bonded": "C to 1 Si; Si to 1 Si"}, "after": {"eV_against_the_top_on_the_structures_mesh": -1.34, "parting_C6–Si9_Å": 4.59, "bonded": "C to 1 Si; Si to 1 Si"}}, "at_the_top": {"bonds_to_the_slab_Å": {"C1–Si(s)": [1.95], "Si9–Si(s)": [2.73]}, "own_bonds_Å": {"C1–C4": 1.47, "C4–C6": 1.39, "C6–Si9": 2.15, "Si9–Cl10": 2.13, "Si9–Cl11": 2.1, "Si9–Cl12": 2.12}, "bader_charge_e": -0.63, "bader_charges_e": {"C1": -0.6, "C4": 0.01, "C6": -0.33, "Si9": 2.19, "Cl10": -0.72, "Cl11": -0.73, "Cl12": -0.73}, "work_function_eV": {"clean": 5.15, "with_it": 5.3}, "largest_move_of_a_slab_atom_Å": 0.11, "wavenumbers_cm-1": "113i 30 37 58 73 98 107 117 140 164 197 220 242 311 390 410 423 496 522 569 724 866 933 956 1032 1051 1181 1234 1316 1360 1467 2821 2934 2980 3044 3070", "structure_Å": "C1 0.00 0.00 1.98; H2 -0.48 -0.92 2.36; H3 1.09 -0.24 1.97; C4 -0.23 1.11 2.92; H5 -0.28 0.86 3.99; C6 -0.34 2.45 2.55; H7 -0.59 2.65 1.50; H8 -0.82 3.13 3.26; Si9 1.58 3.38 2.84; Cl10 1.28 3.24 4.95; Cl11 3.31 2.20 2.77; Cl12 1.91 5.47 2.85; Si(s) -0.35 0.20 0.07; Si(s) 1.53 3.51 0.11"}}, "notes": ["SiCl3CH2CHCH2* is taken as it lands from the gas, with no full bond from its Si to the slab. A form with one may be much lower, and may be the one in which it lands on another face.", "In RPBE the reactant lies above the free molecule at this structure, so that method's rates here mean little."], "run_times": ["a search for a fragment's poses with the learned potential PET-MAD (120 atoms): 1,204 s on 16 vCPUs (AMD EPYC).", "a search for a step's saddles with the learned potential PET-MAD (120 atoms): 3,834 s on 16 vCPUs (AMD EPYC).", "rev-vdW-DF2 search for a saddle and its ends in our DFT code, with the learned potential PET-MAD choosing the steps, 2 runs (120 atoms): 1,534 to 2,092 s each on 16 vCPUs (AMD EPYC).", "rev-vdW-DF2 relaxation of a slab in our DFT code (108 atoms): 32 s on 16 vCPUs (AMD EPYC).", "rev-vdW-DF2 single point on a slab in our DFT code, with a search for lower electronic states, 3 runs (108 to 120 atoms): 27 to 418 s each on 16 vCPUs (AMD EPYC).", "r²SCAN+rVV10 single point on a slab in our DFT code, with a search for lower electronic states, 2 runs (108 to 120 atoms): 159 to 305 s each on 16 vCPUs (AMD EPYC).", "optB88-vdW single point on a slab in our DFT code, with a search for lower electronic states, 2 runs (108 to 120 atoms): 43 to 183 s each on 16 vCPUs (AMD EPYC).", "RPBE single point on a slab in our DFT code, with a search for lower electronic states, 2 runs (108 to 120 atoms): 38 to 74 s each on 16 vCPUs (AMD EPYC).", "searches for saddles and their ends with a learned potential, and not DFT (120 atoms): 27 s on one shared H100.", "rev-vdW-DF2 force constants of an adsorbate by finite differences in our DFT code, 2 runs (120 atoms): 908 to 1,094 s each on 16 vCPUs (AMD EPYC)."]}